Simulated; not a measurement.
{"formula": "La6Ru3Au", "space_group": "P2_1/m", "property": "Bader charges", "method": {"name": "r²SCAN, with Bader's analysis of the density", "program": "our DFT code", "known_error": "In our tests on over 100 crystals, our DFT code's and VASP's mean charges of an element differed by 0.01 e in the median, and by about 0.3 e at most, in perchlorates, where our DFT code's match a calculation with all the electrons."}, "notes": ["Sites are numbered by element in the order of the structure's list, and are given only where an element's atoms differ by 0.05 e or more.", "A Bader charge is not an oxidation state: in a salt it's usually smaller, and in an alloy it also counts how the atoms share the space.", "Our own script averages the atoms' charges, and gives any maximum of the density on a bond between two like atoms of a non-metal or metalloid to those atoms.", "Electrons between the atoms, as in an electride, count as an atom's unless the density has a maximum there.", "The values leave out spin–orbit coupling."], "values": {"mean_charges_e": {"La": 1.13, "Ru": -1.77, "Au": -1.46}, "charges_of_unlike_sites_e": {"La1": 0.99, "La2": 1.12, "La3": 1.25, "La4": 1.18, "La5": 1.03, "La6": 1.18, "Ru1": -1.78, "Ru2": -1.73, "Ru3": -1.79}, "mean_basin_volumes_Å3": {"La": 26.3, "Ru": 31.5, "Au": 36.2}}, "structure": {"cell": {"a": 12.091, "b": 4.222, "c": 11.989, "beta": 109.53}, "sites": [["La", "2e", 0.0496, 0.25, 0.4007], ["La", "2e", 0.1071, 0.25, 0.9423], ["La", "2e", 0.3765, 0.25, 0.5488], ["La", "2e", 0.5678, 0.25, 0.9073], ["La", "2e", 0.734, 0.25, 0.2394], ["La", "2e", 0.7866, 0.25, 0.7378], ["Ru", "2e", 0.0378, 0.25, 0.1769], ["Ru", "2e", 0.3413, 0.25, 0.9046], ["Ru", "2e", 0.7878, 0.25, 0.4895], ["Au", "2e", 0.4304, 0.25, 0.3]], "relaxed_in": "r²SCAN", "starting_structure": "a calculated one from the Alexandria database"}, "ground_state": {"method": "r²SCAN", "program": "our DFT code", "energy_above_hull_meV_per_atom": 34, "magnetic_order": "none"}, "run_times": {"this_property": ["Our DFT code, r²SCAN single point with Bader charges (20 atoms, 144 k-points): 91 s on 16 vCPUs (Intel Xeon)."]}}